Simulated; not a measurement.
{"formula": "La5Ge2Sb", "space_group": "I4/mcm", "property": "magnetic moments under pressure", "method": {"name": "r²SCAN, from cells of slightly less and more volume with the shape and atoms relaxed, at 0 K", "program": "dft", "known_error": "In our tests of r²SCAN on three strongly magnetic metals, the net moment's fall with pressure was within 12% of the measured one in two of them, but three times too small in YFe₂, and in 29 crystals whose d ln m/d ln V was 1 or more, another meta-GGA found no magnetic order in half, and typically differed by a factor of two in the rest."}, "notes": ["The values leave out spin–orbit coupling.", "The remaining notes are on the crystal's structure and ground state.", "r²SCAN can give a metal moments that are too large, or that the real one lacks, and can choose the wrong order."], "values": {"log_moment_slope_with_log_volume": 1.27, "hydrostatic_bulk_modulus_GPa": 48.1}, "structure": {"cell": {"a": 8.345, "c": 14.344}, "sites": [["La", "4c", 0, 0, 0], ["La", "16l", 0.1561, 0.6561, 0.1412], ["Ge", "8h", 0.3512, 0.8512, 0], ["Sb", "4a", 0, 0, 0.25]], "relaxed_in": "r²SCAN", "starting_structure": "a calculated one from the Alexandria database"}, "ground_state": {"method": "r²SCAN", "program": "dft", "energy_above_hull_meV_per_atom": 25, "magnetic_order": "ferromagnetic"}, "notes_on_the_results": {"notes": ["With 2% less and more volume (steps of 0.02 in ln V), and the shape and atoms relaxed, in the same magnetic order, the pressure changes by +0.99 and −0.93 GPa, which is a bulk modulus of 48.1 GPa. Each 1% of volume changes a by 0.27% and c by 0.45%.", "The integral of the spin density's size, which is 0.50 μB per atom, changes by −2.65% when squeezed and by +2.41% when stretched, so d ln m/d ln V is 1.27. The net moment changes by −0.093 and +0.081 μB per formula unit."]}, "run_times": {"this_property": ["r²SCAN relaxation in a fixed cell, 5 runs (16 atoms, 200 k-points, spin-polarised): from 31 s (2 steps) to 1.8 min (3 steps) on 16 vCPUs, summing to 5.3 min."]}}